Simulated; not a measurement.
{"formula": "Sc11Nb3O24", "space_group": "P1", "property": "refractive index and optical absorption", "method": {"name": "r²SCAN by independent particles, moved to HSE06's gap, without excitons, local fields, phonons or spin–orbit coupling", "program": "dft", "known_error": "In our tests on 54 crystals with direct gaps over 1.2 eV, it missed the refractive index measured below the gap by 3% on average, while Abbe numbers were about a quarter too high, and absorption near the edge was often only half the measured."}, "notes": ["The onsets share the error of HSE06's gap. In our tests on 35 oxides of early transition metals to which it gave over 4 eV, HSE06's gap was always wider than the measured one, mostly an edge of absorption, by 1.0 eV on average.", "The remaining notes are on the crystal's structure and ground state.", "In a wide-gap oxide of Ti, V, Nb, Ta, Mo or W, the gap in r²SCAN is typically 0 to 15% below the measured edge of absorption, by our tests."], "structure": {"cell": {"a": 6.071, "b": 6.115, "c": 23.563, "alpha": 92.93, "beta": 92.93, "gamma": 99.26}, "sites": [["Sc", "1a", 0, 0, 0], ["Sc", "1a", 0.0055, 0.8263, 0.1546], ["Sc", "1a", 0.0232, 0.6618, 0.3032], ["Sc", "1a", 0.0427, 0.3941, 0.5692], ["Sc", "1a", 0.0479, 0.1536, 0.8674], ["Sc", "1a", 0.2276, 0.7498, 0.687], ["Sc", "1a", 0.234, 0.5146, 0.9823], ["Sc", "1a", 0.2733, 0.8998, 0.5533], ["Sc", "1a", 0.2733, 0.4138, 0.1175], ["Sc", "1a", 0.3013, 0.6387, 0.8267], ["Sc", "1a", 0.477, 0.0064, 0.9364], ["Sc", "1a", 0.4869, 0.7766, 0.2312], ["Sc", "1a", 0.5118, 0.5088, 0.4986], ["Sc", "1a", 0.5145, 0.1569, 0.8043], ["Sc", "1a", 0.5517, 0.6571, 0.3664], ["Sc", "1a", 0.7315, 0.2608, 0.1857], ["Sc", "1a", 0.7381, 0.0229, 0.4815], ["Sc", "1a", 0.7719, 0.4114, 0.0548], ["Sc", "1a", 0.8048, 0.1451, 0.326], ["Sc", "1a", 0.8108, 0.91, 0.6149], ["Sc", "1a", 0.9805, 0.5099, 0.4354], ["Sc", "1a", 0.9827, 0.2716, 0.7312], ["Nb", "1a", 0.2561, 0.2452, 0.2491], ["Nb", "1a", 0.2724, 0.0849, 0.404], ["Nb", "1a", 0.5113, 0.3189, 0.6517], ["Nb", "1a", 0.5437, 0.8928, 0.0755], ["Nb", "1a", 0.7535, 0.7491, 0.7492], ["Nb", "1a", 0.7675, 0.5817, 0.9041], ["O", "1a", 0.0245, 0.6197, 0.7584], ["O", "1a", 0.0499, 0.5076, 0.8791], ["O", "1a", 0.0536, 0.7042, 0.608], ["O", "1a", 0.0845, 0.3039, 0.0453], ["O", "1a", 0.1282, 0.1694, 0.172], ["O", "1a", 0.1532, 0.1177, 0.3217], ["O", "1a", 0.1628, 0.7614, 0.3865], ["O", "1a", 0.1593, 0.8335, 0.2342], ["O", "1a", 0.1938, 0.6028, 0.5061], ["O", "1a", 0.2252, 0.2024, 0.946], ["O", "1a", 0.2327, 0.407, 0.6796], ["O", "1a", 0.2357, 0.3003, 0.7982], ["O", "1a", 0.2945, 0.865, 0.0103], ["O", "1a", 0.2966, 0.9541, 0.8564], ["O", "1a", 0.3054, 0.7625, 0.1238], ["O", "1a", 0.3386, 0.536, 0.2941], ["O", "1a", 0.3734, 0.4078, 0.4135], ["O", "1a", 0.388, 0.0683, 0.4811], ["O", "1a", 0.4028, 0.0089, 0.6422], ["O", "1a", 0.4027, 0.3687, 0.5769], ["O", "1a", 0.4438, 0.8414, 0.7572], ["O", "1a", 0.4663, 0.6496, 0.9218], ["O", "1a", 0.4731, 0.4564, 0.1962], ["O", "1a", 0.4883, 0.555, 0.0481], ["O", "1a", 0.5304, 0.1952, 0.1043], ["O", "1a", 0.5327, 0.1291, 0.2585], ["O", "1a", 0.5559, 0.0115, 0.3788], ["O", "1a", 0.5919, 0.8156, 0.5481], ["O", "1a", 0.6299, 0.6677, 0.6707], ["O", "1a", 0.6456, 0.3273, 0.7331], ["O", "1a", 0.6525, 0.6142, 0.822], ["O", "1a", 0.6539, 0.2591, 0.8876], ["O", "1a", 0.6823, 0.0989, 0.0081], ["O", "1a", 0.6976, 0.9175, 0.1693], ["O", "1a", 0.7291, 0.71, 0.446], ["O", "1a", 0.7413, 0.8057, 0.296], ["O", "1a", 0.791, 0.3635, 0.505], ["O", "1a", 0.8019, 0.4606, 0.3561], ["O", "1a", 0.8102, 0.2613, 0.632], ["O", "1a", 0.8316, 0.0376, 0.7946], ["O", "1a", 0.852, 0.8461, 0.0719], ["O", "1a", 0.8632, 0.9067, 0.9145], ["O", "1a", 0.8897, 0.568, 0.9808], ["O", "1a", 0.9134, 0.488, 0.1365], ["O", "1a", 0.9455, 0.3479, 0.2563], ["O", "1a", 0.9725, 0.1528, 0.421], ["O", "1a", 0.9734, 0.9499, 0.6994], ["O", "1a", 0.998, 0.0534, 0.5482]], "relaxed_in": "r²SCAN", "starting_structure": "a calculated one from the Materials Project"}, "values": {"refractive_index_at_long_wavelengths": 2.12, "electronic_permittivity": 4.51, "refractive_index_at_589_nm": 2.17, "refractive_index_at_589_nm_by_polarisation": {"at 50° from c": 2.14, "at 46° from a": 2.19, "at 38° from b": 2.19}, "birefringence_at_long_wavelengths": 0.044, "birefringence_at_589_nm": 0.049, "abbe_number": 32, "onset_of_direct_absorption_at_1_per_μm_eV": 4.78, "onset_above_band_gap_eV": 0.26, "onset_of_direct_absorption_at_10_per_μm_eV": 5.09, "direct_absorption_at_589_nm_per_μm": 0, "efficiency_of_an_ideal_solar_cell_0.5_μm_thick_by_direct_absorption_percent": 0.0}, "ground_state": {"method": "r²SCAN", "program": "dft", "energy_above_hull_meV_per_atom": 12, "magnetic_order": "none"}, "notes_on_the_results": {"notes": ["Every transition is moved up by 1.06 eV, which makes the least direct gap 4.54 eV, as in HSE06. The band gap in HSE06 is 4.52 eV, and without phonons nothing is absorbed between the two.", "The transition across r²SCAN's least direct gap, at Γ, is forbidden or nearly so: its Kane energy 2|p|²/m is under 0.01 eV. The first transition at that point whose mean Kane energy is 1 eV or more lies 1.07 eV higher.", "Some polarisation reaches 1 per μm at 4.76 eV, and at 4.86 eV all of them do, a spread of 0.10 eV. The first polarisation lies at 36° from b and the last at 44° from b, 80° apart.", "Up to 12 eV, the mean ε₂, smoothed by 0.1 eV, has a peak of 7.3 at 9.8 eV."]}, "run_times": {"this_property": ["HSE06 single point with band energies (76 atoms, 9 k-points, bands at 7 k-points): 1.8 min on 32 vCPUs (AMD EPYC).", "r²SCAN single point with independent-particle optics (76 atoms, 24 k-points, 12-point k-mesh for the optics, 642 bands, k·p interpolation between the k-points): 3.8 min on 16 vCPUs (AMD EPYC).", "r²SCAN single point with independent-particle optics (76 atoms, 24 k-points, 1 k-point for the optics, 250 empty bands): 2.8 min on 16 vCPUs (AMD EPYC).", "Together these used 2.7 vCPU-hours."]}}